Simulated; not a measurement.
{"material": "amorphous SiO₂/largely crystalline HfO₂ with an oxide layer of 50% Eu and 50% Zr", "family": "dipole layers between amorphous silica and largely crystalline hafnia", "design": {"dopant": "Zr", "codopant": "Eu", "share": 50}, "added_cations_1e14_per_cm2": {"Eu": 3.63, "Zr": 3.63}, "method": "Learned potentials made this structure. NEP89 quenched the two films, and PET-MAD relaxed them, and then, with every mass set to 25 u, melted the middle of the stack at 5000 K, held it at 3200 K for 4.5 ps, cooled it to 1400 K in 9 ps and then to 100 K, and relaxed it. r²SCAN in VASP at 420 eV (PAW, Γ point, dipole correction) then relaxed it for up to 12 steps, towards 0.12 eV/Å. Atoms tagged 0 stayed where the potentials put them, and those tagged 2 moved as one body. A threshold shift is the vacuum step of a blank, which is the same stack with a layer of HfO₂, less this stack's. The learned potential is poor for open 4f shells, so it melted Y in place of Eu, and only the DFT relaxation tells the two apart. There Eu is trivalent, with its 4f electrons held in the core, so their levels are left out of the gap. Our DFT code has no PAW file of Eu, Gd or Yb with 4f in the core, so VASP calculated these cells. The undoped ones are our DFT code's.", "check_against_measurements": "This method missed its check: for six elements, differences between mean shifts were 0.32 V off, where 0.25 was allowed and predicting no change gives 0.44. That supports a large change's direction, and not its size. The other quantities are unchecked. No measured shift was compared for Eu. No measured shift was compared for Zr.", "limits": "There is no silicon channel, gate metal or fixed charge, and the layer was put at the interface by hand. The potentials have no explicit long-range electrostatics. PET-MAD's energies favour large dipoles more than r²SCAN's do, so it probably exaggerates differences between layers. The slab's free faces can set its gap. The melt's height is fixed by an assumed volume for each oxide, which the added thickness mostly repeats.", "note": "This is one small glass. Its step scatters from glass to glass by 0.6 to 1.2 V, depending on the layer, so only the mean of many is a prediction. A state's shares are of its weight inside VASP's PAW spheres, and another division would give other shares.", "zero_of_the_shifts": "The blank only adds HfO₂ to HfO₂, which should shift nothing, yet its vacuum step lies 0.26 ± 0.05 V from that of the stack with no layer, for an unknown cause. So the zero of these shifts is unsure by about that much, and those from the blank were mostly more negative than the measured ones.", "threshold_shift_of_all_cells_V": {"mean": -0.274, "standard_error": 0.07, "cells": 127, "mean_from_the_stack_with_no_layer": -0.013}, "r2SCAN": {"vacuum_step_hafnia_less_silica_eV": -1.581, "slab_gap_eV": 3.94, "highest_filled_state_shares": {"Si": 0.0, "O": 0.92, "Hf": 0.08, "Eu": 0.0, "Zr": 0.0}, "lowest_empty_state_shares": {"Si": 0.01, "O": 0.13, "Hf": 0.12, "Eu": 0.02, "Zr": 0.71}, "threshold_shift_V": -0.501, "largest_force_left_eV_per_angstrom": 0.291, "dopants": {"Eu": {"effective_coordination_number": 5.23, "oxygen_bond_angstrom": 2.31, "share_of_its_oxygens_on_Si": 0.53, "share_of_its_oxygens_on_Hf": 0.53}, "Zr": {"effective_coordination_number": 5.03, "oxygen_bond_angstrom": 2.067, "share_of_its_oxygens_on_Si": 0.62, "share_of_its_oxygens_on_Hf": 0.48}}, "Si_O_Si_bridges": 38, "oxygens_on_one_Si": 20, "O_O_bonds": 0}, "structure_from_the_learned_potentials": {"cell_angstrom": [10.5, 10.5, 29.0], "elements": "Si Si Si O O Si O Si O O O O O Si O Si O Si O O O Si O O Si O O O O O Si Si Si O Si Si O Si O O O O Si O Si O O O O O Si Si O O O Si Si O O O Si O O Si O O O O O O O O Hf O O O Hf O O O O O O O O O O O Hf Hf O O O O Hf O Hf Hf Hf Hf Hf O O O O Hf O Hf O Hf Hf O O O O Hf O O Hf O Hf Hf Hf O O Hf Hf O Hf Hf O O O O Hf O O O O O O O O O Eu Eu O O O O O O O O O O Zr Zr O Zr O O Eu Zr Eu O", "tags": "1000001001111010101000100000111111001100000110100011111111101111011010001222122122122221111112211121212112121222112111222112211122122121112212211111111111111111111111", "positions_angstrom": [[3.389, 9.26, 12.289], [4.351, 6.326, 8.673], [2.448, 8.462, 7.824], [2.838, 4.144, 5.984], [7.627, 9.33, 5.127], [5.653, 1.527, 7.574], [5.192, 0.687, 8.883], [7.677, 0.293, 5.821], [6.146, 0.677, 6.254], [10.379, 6.726, 10.393], [2.418, 10.473, 12.828], [4.727, 3.235, 14.571], [2.594, 7.857, 12.272], [7.079, 5.138, 5.927], [2.919, 1.226, 9.997], [1.261, 4.443, 6.234], [0.74, 2.407, 9.376], [0.442, 7.311, 6.175], [4.019, 9.571, 10.805], [1.574, 8.473, 6.441], [0.241, 3.421, 5.433], [9.214, 2.897, 5.749], [5.625, 8.515, 15.688], [8.537, 1.519, 5.09], [8.112, 7.9, 5.757], [5.745, 7.101, 8.515], [7.882, 7.853, 7.378], [10.353, 6.924, 7.626], [9.552, 4.378, 9.672], [8.9, 10.377, 11.875], [10.447, 7.744, 9.101], [9.501, 10.304, 10.392], [3.307, 3.824, 14.3], [1.569, 4.673, 10.432], [7.291, 6.694, 8.367], [4.309, 4.074, 6.663], [3.558, 10.487, 15.504], [4.852, 9.786, 14.868], [3.362, 9.729, 8.172], [4.557, 2.524, 6.975], [8.149, 4.062, 5.365], [8.451, 0.153, 7.239], [8.473, 1.536, 8.107], [9.4, 8.932, 9.484], [3.87, 0.024, 9.499], [7.405, 5.312, 7.518], [1.459, 8.308, 9.103], [3.285, 7.091, 7.739], [7.002, 2.208, 8.177], [9.685, 7.836, 5.322], [1.603, 1.278, 13.284], [9.117, 5.661, 10.548], [7.917, 6.472, 9.816], [7.687, 2.836, 14.003], [8.744, 5.224, 12.022], [9.29, 7.967, 15.224], [1.387, 1.422, 10.437], [8.885, 1.069, 9.582], [0.623, 0.018, 10.451], [4.376, 4.826, 8.097], [8.974, 4.552, 17.618], [4.618, 9.262, 13.351], [2.695, 4.486, 20.026], [0.592, 3.997, 9.335], [0.984, 4.418, 7.854], [1.199, 2.058, 11.931], [0.409, 0.932, 14.351], [9.368, 2.627, 7.347], [8.259, 7.769, 16.564], [7.318, 6.586, 5.192], [1.026, 5.926, 5.596], [5.529, 4.662, 5.737], [1.461, 9.858, 19.823], [3.876, 6.372, 22.087], [6.363, 1.125, 23.846], [3.876, 9.871, 22.089], [6.9, 2.896, 19.823], [6.405, 6.372, 21.89], [1.158, 6.368, 21.911], [8.594, 3.121, 18.354], [6.362, 4.623, 23.844], [3.563, 1.118, 23.907], [2.887, 8.08, 16.613], [8.803, 8.119, 23.91], [1.117, 4.618, 23.867], [6.363, 8.128, 23.84], [9.132, 2.865, 22.095], [0.449, 1.607, 17.141], [6.685, 9.776, 19.818], [4.001, 8.103, 18.335], [5.233, 8.272, 20.234], [3.072, 6.118, 18.193], [8.48, 5.942, 18.383], [6.405, 9.879, 21.886], [2.414, 6.369, 23.49], [5.75, 6.93, 18.129], [1.552, 6.198, 19.833], [8.418, 4.78, 13.911], [10.25, 1.116, 22.39], [9.304, 1.024, 18.279], [7.656, 9.87, 23.474], [0.023, 8.169, 20.312], [1.159, 9.87, 21.909], [2.562, 8.075, 19.828], [5.296, 4.641, 20.015], [2.414, 2.867, 23.49], [7.855, 7.992, 19.991], [10.247, 4.616, 22.392], [8.19, 9.704, 18.266], [7.655, 6.369, 23.477], [2.414, 9.869, 23.491], [9.132, 9.867, 22.093], [0.166, 9.71, 18.218], [2.892, 10.037, 18.262], [6.407, 2.868, 21.887], [1.447, 2.899, 19.84], [2.606, 1.147, 20.142], [7.831, 1.099, 19.808], [7.655, 2.866, 23.476], [3.563, 8.119, 23.906], [4.994, 4.621, 22.371], [4.145, 4.392, 18.384], [6.819, 6.242, 19.84], [1.16, 2.863, 21.908], [3.878, 2.87, 22.091], [9.398, 7.961, 18.628], [4.106, 1.117, 18.71], [10.141, 3.776, 14.44], [4.993, 8.123, 22.368], [4.995, 1.121, 22.37], [0.499, 6.783, 18.204], [1.119, 8.12, 23.867], [8.801, 4.616, 23.908], [8.111, 1.084, 16.509], [10.248, 8.119, 22.392], [0.205, 4.564, 20.205], [0.045, 1.21, 20.055], [6.102, 0.393, 15.014], [1.119, 1.12, 23.867], [8.805, 1.115, 23.909], [0.028, 4.46, 17.104], [9.133, 6.368, 22.098], [3.562, 4.62, 23.905], [2.916, 2.76, 18.159], [6.382, 2.784, 15.783], [8.662, 0.855, 13.747], [7.743, 4.576, 20.357], [3.972, 6.267, 10.24], [5.577, 2.602, 18.176], [7.988, 4.62, 16.272], [3.113, 4.843, 13.062], [6.654, 5.725, 14.355], [5.53, 9.982, 18.095], [5.294, 4.785, 16.734], [9.33, 6.586, 14.452], [2.428, 4.449, 15.587], [0.797, 3.04, 15.728], [6.514, 6.263, 16.19], [2.328, 2.451, 14.192], [2.571, 5.972, 11.529], [8.558, 9.36, 14.756], [5.313, 1.045, 20.283], [1.64, 9.942, 16.339], [7.191, 9.742, 16.431], [1.575, 6.427, 16.373], [0.306, 8.259, 15.716]]}, "structure_after_r2SCAN": {"cell_angstrom": [10.5, 10.5, 29.0], "elements": "Si Si Si O O Si O Si O O O O O Si O Si O Si O O O Si O O Si O O O O O Si Si Si O Si Si O Si O O O O Si O Si O O O O O Si Si O O O Si Si O O O Si O O Si O O O O O O O O Hf O O O Hf O O O O O O O O O O O Hf Hf O O O O Hf O Hf Hf Hf Hf Hf O O O O Hf O Hf O Hf Hf O O O O Hf O O Hf O Hf Hf Hf O O Hf Hf O Hf Hf O O O O Hf O O O O O O O O O Eu Eu O O O O O O O O O O Zr Zr O Zr O O Eu Zr Eu O", "tags": "1000001001111010101000100000111111001100000110100011111111101111011010001222122122122221111112211121212112121222112111222112211122122121112212211111111111111111111111", "positions_angstrom": [[3.644, 9.19, 12.266], [4.351, 6.326, 8.673], [2.448, 8.462, 7.824], [2.838, 4.144, 5.984], [7.627, 9.33, 5.127], [5.653, 1.527, 7.574], [5.213, 0.678, 8.874], [7.677, 0.293, 5.821], [6.146, 0.677, 6.254], [10.424, 6.693, 10.372], [2.73, 10.432, 12.814], [5.021, 3.271, 14.247], [2.754, 7.852, 12.31], [7.079, 5.138, 5.927], [2.978, 1.15, 10.108], [1.261, 4.443, 6.234], [0.824, 2.362, 9.388], [0.442, 7.311, 6.175], [4.19, 9.484, 10.754], [1.574, 8.473, 6.441], [0.241, 3.421, 5.433], [9.214, 2.897, 5.749], [6.066, 8.414, 15.548], [8.537, 1.519, 5.09], [8.112, 7.9, 5.757], [5.745, 7.101, 8.515], [7.882, 7.853, 7.378], [10.353, 6.924, 7.626], [9.583, 4.327, 9.646], [9.022, 10.332, 11.855], [10.462, 7.726, 9.091], [9.536, 10.267, 10.349], [3.561, 3.8, 14.12], [1.593, 4.62, 10.434], [7.291, 6.694, 8.367], [4.309, 4.074, 6.663], [4.121, 10.511, 15.514], [5.305, 9.712, 14.77], [3.362, 9.729, 8.172], [4.557, 2.524, 6.975], [8.149, 4.062, 5.365], [8.451, 0.153, 7.239], [8.473, 1.536, 8.107], [9.394, 8.892, 9.456], [3.922, -0.017, 9.502], [7.405, 5.312, 7.518], [1.48, 8.272, 9.111], [3.285, 7.091, 7.739], [7.002, 2.208, 8.177], [9.685, 7.836, 5.322], [1.872, 1.185, 13.28], [9.166, 5.62, 10.515], [7.95, 6.432, 9.805], [7.902, 2.827, 13.888], [8.929, 5.165, 12.008], [9.702, 7.83, 15.072], [1.417, 1.338, 10.443], [8.916, 1.055, 9.569], [0.666, -0.06, 10.32], [4.376, 4.826, 8.097], [9.296, 4.466, 17.46], [4.909, 9.174, 13.288], [3.068, 4.282, 19.783], [0.624, 3.948, 9.327], [0.984, 4.418, 7.854], [1.126, 1.831, 11.991], [0.89, 0.8, 14.552], [9.368, 2.627, 7.347], [8.652, 7.628, 16.402], [7.318, 6.586, 5.192], [1.026, 5.926, 5.596], [5.529, 4.662, 5.737], [1.869, 9.719, 19.675], [4.29, 6.245, 21.9], [6.777, 0.999, 23.659], [4.29, 9.744, 21.902], [7.292, 2.798, 19.661], [6.819, 6.245, 21.702], [1.572, 6.241, 21.724], [8.93, 3.018, 18.174], [6.776, 4.496, 23.657], [3.977, 0.991, 23.72], [3.35, 7.964, 16.438], [9.217, 7.993, 23.723], [1.531, 4.492, 23.68], [6.777, 8.002, 23.652], [9.546, 2.738, 21.908], [0.938, 1.782, 17.444], [7.088, 9.662, 19.643], [4.363, 7.928, 18.24], [5.611, 8.194, 20.047], [3.458, 6.007, 18.071], [8.887, 5.852, 18.27], [6.819, 9.752, 21.698], [2.828, 6.242, 23.303], [6.124, 6.77, 18.011], [1.954, 6.008, 19.666], [8.758, 4.667, 13.885], [10.664, 0.99, 22.203], [9.695, 0.924, 18.205], [8.07, 9.743, 23.287], [0.396, 8.096, 20.144], [1.573, 9.743, 21.722], [2.926, 7.91, 19.705], [5.704, 4.524, 19.855], [2.828, 2.741, 23.303], [8.234, 7.877, 19.826], [10.661, 4.49, 22.205], [8.621, 9.582, 18.134], [8.069, 6.243, 23.29], [2.828, 9.742, 23.304], [9.546, 9.741, 21.906], [0.587, 9.644, 18.061], [3.354, 9.843, 18.183], [6.821, 2.741, 21.7], [1.8, 2.697, 19.558], [2.986, 1.041, 19.911], [8.217, 0.993, 19.642], [8.069, 2.739, 23.289], [3.977, 7.992, 23.719], [5.408, 4.495, 22.184], [4.54, 4.268, 18.232], [7.238, 6.115, 19.681], [1.574, 2.736, 21.721], [4.292, 2.744, 21.904], [9.797, 7.85, 18.495], [4.53, 0.982, 18.52], [10.372, 3.404, 14.394], [5.407, 7.996, 22.181], [5.409, 0.994, 22.183], [0.9, 6.688, 18.075], [1.533, 7.994, 23.68], [9.215, 4.489, 23.721], [8.72, 0.905, 16.316], [10.662, 7.992, 22.205], [0.612, 4.42, 20.017], [0.419, 1.033, 19.99], [6.602, 0.277, 14.847], [1.533, 0.994, 23.68], [9.219, 0.989, 23.722], [0.333, 4.423, 16.902], [9.547, 6.242, 21.911], [3.976, 4.494, 23.718], [3.384, 2.616, 17.931], [6.563, 2.72, 15.619], [9.048, 0.905, 13.743], [8.146, 4.455, 20.202], [3.958, 6.284, 10.233], [5.98, 2.531, 18.027], [8.264, 4.574, 16.156], [3.21, 4.874, 12.97], [7.069, 5.739, 14.194], [6.009, 9.924, 17.907], [5.539, 4.726, 16.494], [9.895, 6.386, 14.401], [2.745, 4.314, 15.48], [1.157, 2.914, 15.718], [6.773, 6.242, 16.014], [2.631, 2.419, 14.013], [2.537, 5.995, 11.487], [8.955, 9.191, 14.562], [5.707, 0.924, 20.103], [2.106, 9.843, 16.212], [7.684, 9.618, 16.281], [1.919, 6.333, 16.173], [0.689, 8.209, 15.599]]}, "run_times": ["melt and quench of 2 cells with the learned potential PET-MAD, 64 runs (166 atoms): 3,130 to 5,239 s each on 4 vCPUs (AMD EPYC, Intel Xeon).", "r²SCAN relaxation in VASP, 128 runs (166 atoms): 823 to 12,157 s each on 16 vCPUs (AMD EPYC, Intel Xeon).", "HSE06 single point in VASP, 4 runs (166 atoms): 1,653 to 2,322 s each on 16 vCPUs (AMD EPYC, Intel Xeon)."]}